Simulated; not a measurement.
{"formula": "C12H12Br2CdN2O2", "space_group": "P-1", "property": "point defect", "of": {"defect": "F on O's site"}, "method": {"name": "r²SCAN+rVV10 supercell at one k-point, searched from several starting structures in PBEsol, corrected for its size, and set against HSE06's band edges", "program": "VASP 6.6.1, with our DFT code for the band edges and the permittivity, and pydefect 0.10.1 for the correction"}, "notes": ["Charges from +1 to −1 were calculated, in a supercell of 124 atoms whose images lie 10.7 Å apart. There, at one mean-value k-point, away from Γ, VASP relaxed twelve defect structures with PBEsol, and then, with r²SCAN+rVV10, the best at each charge that the defect held. A relaxation stops, often at its first step in the second functional, once it is predicted to gain under 4 meV more in the first or 8 meV in the second, and that gain is counted. One that runs out of steps may have up to 50 meV left. The size correction (after Kumagai and Oba) uses a static permittivity of 4.1 to 5.9 by axis.", "The remaining notes are on the crystal's structure and ground state.", "The gap in r²SCAN+rVV10 is typically 20 to 30% too narrow, by our tests."], "caution": "Some of these results are doubtful; see the notes after them.", "values": {"host_band_gap_eV": 3.48, "stable_charges": [1, 0, -1], "transition_levels": [{"charges": "+1/0", "above_valence_band_eV": 1.88, "below_conduction_band_eV": 1.6}, {"charges": "0/-1", "above_valence_band_eV": 2.1, "below_conduction_band_eV": 1.38}], "formation_energy_with_fermi_level_at_valence_band_top_eV": {"+1": 0.7, "0": 2.58, "-1": 4.68}, "formation_energy_with_fermi_level_in_mid_gap_eV": 2.44, "growth_for_these_energies": {"chemical_potentials_from_elements_at_0_K_eV": {"F": -3.64, "O": -2.56}, "in_equilibrium_with": ["the phases into which the crystal would decompose, in its place", "elemental C", "solid CH₄ from the Materials Project", "solid H₂O from the Materials Project", "solid Cd(NH₃)₂Br₂ (structure by analogy)", "solid NH₄Br from the Materials Project", "solid Cd(OH)Br from our own calculations", "solid Cd(OH)F from OQMD"]}, "unpaired_electrons": {"+1": 0, "0": 1, "-1": 0}, "capture_of_a_carrier": {"charge_before": 0, "captures": "hole", "zero_phonon_line_eV": 1.88, "relaxation_energy_eV": 0.39, "mean_phonon_energy_meV": 134, "huang_rhys_factor": null, "classical_barrier_to_nonradiative_capture_eV": 1.43, "emission_peak_if_radiative_eV": 1.49, "emission_width_at_300_K_eV": 0.54}}, "structure": {"cell": {"a": 4.011, "b": 7.966, "c": 9.972, "alpha": 83.56, "beta": 83.28, "gamma": 84.32}, "sites": [["N", "2i", 0.0224, 0.2136, 0.7972], ["H", "2i", 0.0359, 0.6003, 0.0653], ["H", "2i", 0.0717, 0.909, 0.6873], ["H", "2i", 0.1689, 0.4154, 0.332], ["H", "2i", 0.1951, 0.5907, 0.7535], ["H", "2i", 0.3896, 0.6125, 0.1505], ["H", "2i", 0.3374, 0.7063, 0.5263], ["Cd", "1a", 0, 0, 0], ["C", "2i", 0.0242, 0.508, 0.7216], ["C", "2i", 0.1151, 0.6182, 0.1634], ["C", "2i", 0.1921, 0.2382, 0.6802], ["C", "2i", 0.264, 0.9472, 0.6072], ["C", "2i", 0.3555, 0.1132, 0.5914], ["C", "2i", 0.409, 0.8349, 0.5164], ["O", "2i", 0.2161, 0.4004, 0.6263], ["Br", "2i", 0.4208, 0.188, 0.1024]], "relaxed_in": "r²SCAN+rVV10", "starting_structure": "a measured one from the Crystallography Open Database"}, "ground_state": {"method": "r²SCAN+rVV10", "program": "our DFT code", "energy_above_hull_meV_per_atom": 217, "magnetic_order": "none"}, "notes_on_the_results": {"notes": ["Aligned by the mean electrostatic potential, HSE06's valence-band top lies 0.39 eV below r²SCAN+rVV10's, and its conduction-band bottom 0.34 eV above r²SCAN+rVV10's, whose gap is 2.74 eV with the supercell's settings. Unless it is said below, a deep level stays put while those edges move, so its depth changes by that edge's shift.", "At a charge of +1, it has 1 C at 1.41 Å, where O had 2 C at 1.35 to 1.45 Å (of which 1 C is now 2.60 Å away), and lies 0.7 Å off the site. At a charge of 0, with one unpaired electron and 58% of the atoms' spin on four C, it has 1 C at 1.42 Å, where O had 2 C at 1.35 to 1.45 Å (of which 1 C is now 2.61 Å away), and lies 0.9 Å off the site, and 2 H atoms have moved 0.8 to 1.0 Å off their sites. At a charge of −1, it has 4 H at 1.84 to 2.21 Å, where O had 2 C at 1.35 to 1.45 Å (of which 2 C are now 2.81 to 3.49 Å away), and lies 2.2 Å off the site, and 2 H atoms have moved 1.2 Å towards the defect's site.", "By these energies the crystal can't form from Br₂, H₂, N₂ and O₂ at 1000 K and 1 bar (−1.08 eV for Br, −0.71 eV for H, −1.03 eV for N and −1.10 eV for O), so, of the growths that its competing phases allow, the one that needs the least of those gases is taken, whether or not it is the best. These energies put the crystal 217 meV per atom above its competing phases of other formulas, so it is taken as level with them, which narrows the chemical potentials' range or fixes them.", "At a charge of 0 the defect can capture a hole from the valence-band top, which frees 1.88 eV. The atoms then move, by 5.5 amu^½ Å in mass-weighted distance, and give 0.39 eV to phonons, so the emission peaks at 1.49 eV. Of that relaxation, 0.11 eV is the correction for the cell's size, mostly for the ions' polarisation beyond it. The motion and its forces are only those within the cell. By the forces that set off that motion, the phonons' mean energy is 134 meV, and so the Huang–Rhys factor is 2.9. That makes the band 0.54 eV wide at half its height in the cold, and 0.54 eV at 300 K. The two states' parabolas cross 1.4 eV up, which is the classical barrier to capture without light. Any error in HSE06's gap passes into these energies. Stiff modes rule the phonons' mean energy, and far softer ones the atoms' motion, so that Huang–Rhys factor can't be trusted. The hole is taken from its band's edge, though by this method it first traps itself in this crystal, by 0.23 eV, which would lower the zero-phonon line by as much. In our tests in GaN, this method's emission peaks were 0.15 to 0.9 eV too low.", "At a charge of +1 at least one starting structure didn't settle, or rearranged the whole cell, and is left out.", "No growth is in equilibrium with so unstable a crystal. Its own atoms' chemical potentials are on average 0.22 eV higher than those that are used, and one element's may be many times that, which would shift the formation energies, but not the levels.", "The charge 0 is stable by only 0.11 eV, which is within this method's error, so it may not be stable at all. At a charge of −1 it has moved so far that it is really an interstitial beside a vacancy. Only the nearest neighbours are listed, so longer bonds may be left out. HSE06 often makes so wide a gap too narrow, by a few tenths of an eV or, in the widest, by over 2 eV, so levels may lie further from one edge or both than is given, and one just inside the true gap may be missed. The edges' error also passes into the formation energies of charged states, and of those with a shallow or localised carrier."], "on_the_method": {"known_error": "Twenty donors' levels were 0.15 eV from measured ones on average, but the seven deeper than 0.1 eV were 0.4 off and the worst 1.4; formation energies were 0.5 eV off for Schottky and Frenkel pairs, nearly all in halides, and a like calculation of neutral oxygen vacancies was 0.8 eV off."}}, "run_times": {"this_property": ["Our DFT code, r²SCAN single point, 2 runs (31 atoms): 7 s (36 k-points) and 19 s (144 k-points) on 16 vCPUs (AMD EPYC).", "Our DFT code, r²SCAN single point with band energies, 3 runs (31 atoms, 36 k-points): from 6 s (bands at 15 k-points) to 15 s (bands at 114 k-points) on 16 vCPUs (AMD EPYC), summing to 30 s.", "Our DFT code, HSE06 single point with band energies (31 atoms, 36 k-points, bands at 2 k-points): 3.4 min on 16 vCPUs (AMD EPYC).", "Our DFT code, r²SCAN single point with band energies (31 atoms, 64 k-points, bands at 4 k-points): 8 s on 16 vCPUs (AMD EPYC).", "Our DFT code, r²SCAN DFPT Γ-point phonons, permittivity and Born charges with their ground state (31 atoms, 56 k-points, further k-points of its own for the field's response): 85 s on 16 vCPUs (AMD EPYC).", "pydefect, finite-size charge corrections, 16 runs: 2 to 4 s each on 4 vCPUs, summing to 43 s.", "Its runs, timed or not, include those on the perfect crystal, and any on an element, but not those behind its hull of competing phases."]}}